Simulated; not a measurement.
{"material": "amorphous SiO₂/largely crystalline HfO₂ with an oxide layer of 75% Pm and 25% Pb", "family": "dipole layers between amorphous silica and largely crystalline hafnia", "design": {"dopant": "Pm", "codopant": "Pb", "share": 25}, "added_cations_1e14_per_cm2": {"Pb": 1.81, "Pm": 5.44}, "method": "Learned potentials made this structure. NEP89 quenched the two films, and PET-MAD relaxed them, and then, with every mass set to 25 u, melted the middle of the stack at 5000 K, held it at 3200 K for 4.5 ps, cooled it to 1400 K in 9 ps and then to 100 K, and relaxed it. r²SCAN in our DFT code at 500 eV (PAW, Γ point, dipole correction) then relaxed it for up to 12 steps, towards 0.12 eV/Å. Atoms tagged 0 stayed where the potentials put them, and those tagged 2 moved as one body. The undoped stacks' and crystalline oxides' values were calculated beforehand in our DFT code, with the same PAW files. A threshold shift is the vacuum step of a blank, which is the same stack with a layer of HfO₂, less this stack's. The learned potential is poor for open 4f shells, so it melted La in place of Pm, and only the DFT relaxation tells the two apart. There Pm is trivalent, with its 4f electrons held in the core, so their levels are left out of the gap.", "check_against_measurements": "This method missed its check: for six elements, differences between mean shifts were 0.32 V off, where 0.25 was allowed and predicting no change gives 0.44. That supports a large change's direction, and not its size. The other quantities are unchecked. No measured shift was compared for Pb. No measured shift was compared for Pm.", "limits": "There is no silicon channel, gate metal or fixed charge, and the layer was put at the interface by hand. The potentials have no explicit long-range electrostatics. PET-MAD's energies favour large dipoles more than r²SCAN's do, so it probably exaggerates differences between layers. The slab's free faces can set its gap. The melt's height is fixed by an assumed volume for each oxide, which the added thickness mostly repeats.", "note": "This is one small glass. Its step scatters from glass to glass by 0.6 to 1.2 V, depending on the layer, so only the mean of many is a prediction. A state's shares are as our DFT code divides it among the atoms, and another division would give other shares.", "caution": "Some of these results are doubtful; see the notes after them.", "zero_of_the_shifts": "The blank only adds HfO₂ to HfO₂, which should shift nothing, yet its vacuum step lies 0.26 ± 0.05 V from that of the stack with no layer, for an unknown cause. So the zero of these shifts is unsure by about that much, and those from the blank were mostly more negative than the measured ones.", "threshold_shift_of_all_cells_V": {"mean": -0.621, "standard_error": 0.069, "cells": 128, "mean_from_the_stack_with_no_layer": -0.356}, "r2SCAN": {"vacuum_step_hafnia_less_silica_eV": -0.498, "slab_gap_eV": 3.832, "highest_filled_state_shares": {"Si": 0.02, "O": 0.77, "Hf": 0.02, "Pm": 0.02, "Pb": 0.18}, "lowest_empty_state_shares": {"Si": 0.01, "O": 0.46, "Hf": 0.06, "Pm": 0.18, "Pb": 0.28}, "threshold_shift_V": -1.03, "largest_force_left_eV_per_angstrom": 0.072, "dopants": {"Pb": {"effective_coordination_number": 3.68, "oxygen_bond_angstrom": 2.381, "share_of_its_oxygens_on_Si": 0.67, "share_of_its_oxygens_on_Hf": 0.33}, "Pm": {"effective_coordination_number": 4.6, "oxygen_bond_angstrom": 2.316, "share_of_its_oxygens_on_Si": 0.57, "share_of_its_oxygens_on_Hf": 0.48}}, "Si_O_Si_bridges": 41, "oxygens_on_one_Si": 14, "O_O_bonds": 0}, "structure_from_the_learned_potentials": {"cell_angstrom": [10.5, 10.5, 30.0], "elements": "Si O O O O O O O O O Si O Si O O Si Si Si O O O O Si O O O O O Si O O Si O O O Si Si O O O O O O O O Si O Si O O Si Si Si O Si Si Si Si O O Si O O Si O O O Si O O Si O O O Hf Hf Hf O O Hf Hf O O O O Hf O O O Hf O O Hf O O O Hf O O Hf Hf Hf O Hf O O O O Hf O Hf O O O Hf Hf O O O O Hf O Hf O Hf O O O O Hf O O O O O O O Hf O O O O Hf Hf O O Pm O Pm O Pm Pm O O Pb Pm O Pm O O O Pb O", "tags": "1011111110001011000010010010010011111100010010001011111110001100110001112112111111112222111212121212212112212222211121222121221212221121112112221111111111111111111", "positions_angstrom": [[7.265, 5.36, 11.212], [1.604, 3.578, 8.865], [8.85, 1.67, 9.961], [10.074, 3.819, 10.401], [7.161, 6.095, 12.632], [8.157, 9.72, 10.116], [7.035, 0.709, 12.208], [5.735, 5.002, 10.704], [5.681, 9.478, 10.842], [5.848, 6.997, 9.228], [1.526, 3.075, 7.332], [8.261, 9.441, 5.601], [9.074, 2.781, 11.133], [1.726, 1.472, 7.266], [7.741, 8.639, 12.454], [2.124, 6.333, 14.158], [8.939, 3.014, 6.247], [4.393, 4.19, 7.274], [9.164, 0.213, 7.724], [5.529, 4.785, 6.215], [3.812, 0.93, 10.587], [5.599, 0.946, 6.429], [9.341, 0.075, 6.106], [8.415, 0.45, 15.978], [7.541, 5.536, 7.785], [2.897, 3.779, 6.668], [5.207, 2.439, 16.962], [0.413, 10.182, 5.844], [8.28, 0.438, 9.044], [2.008, 7.086, 12.688], [4.138, 5.215, 8.507], [7.196, 8.347, 6.233], [1.588, 5.19, 10.99], [8.349, 7.115, 14.706], [1.23, 0.067, 10.436], [9.549, 0.631, 17.048], [1.67, 9.166, 9.685], [8.318, 3.533, 15.337], [1.435, 9.415, 8.084], [3.192, 10.084, 6.196], [8.231, 4.339, 5.543], [9.653, 2.326, 12.54], [5.116, 2.912, 7.97], [6.744, 0.899, 8.759], [8.072, 6.332, 10.135], [7.1, 5.345, 6.225], [7.702, 2.66, 7.27], [7.386, 6.855, 8.729], [3.195, 8.996, 10.198], [7.171, 6.848, 5.545], [1.156, 3.796, 10.373], [4.781, 5.945, 9.787], [2.27, 1.037, 11.239], [7.791, 3.816, 11.375], [4.428, 9.99, 10.016], [7.28, 7.48, 13.535], [7.187, 9.793, 11.465], [1.708, 10.411, 6.828], [7.702, 8.119, 7.762], [9.097, 1.572, 5.455], [3.215, 1.078, 14.109], [1.992, 7.603, 15.227], [4.488, 10.1, 8.425], [6.295, 1.896, 7.568], [1.137, 7.725, 10.232], [2.446, 0.574, 12.763], [5.653, 8.899, 6.251], [4.717, 10.113, 6.816], [10.487, 3.394, 6.758], [1.85, 2.59, 11.227], [2.09, 6.702, 11.136], [3.636, 6.596, 10.668], [4.728, 5.966, 24.545], [1.194, 5.972, 20.821], [5.163, 5.989, 19.103], [6.167, 9.469, 23.018], [10.452, 2.553, 19.182], [3.949, 4.224, 18.809], [6.458, 7.696, 18.926], [7.756, 0.711, 20.425], [2.592, 7.696, 20.361], [3.713, 9.462, 20.531], [9.128, 0.654, 18.661], [6.436, 5.94, 20.841], [2.286, 5.968, 24.494], [0.916, 2.468, 23.013], [9.979, 9.468, 24.545], [5.052, 0.719, 22.727], [1.19, 0.717, 19.051], [5.177, 2.47, 19.061], [8.962, 9.525, 20.662], [10.301, 7.718, 22.73], [5.207, 9.427, 19.049], [5.053, 7.717, 22.731], [6.441, 2.479, 20.841], [10.302, 4.219, 22.729], [10.437, 9.376, 19.28], [2.286, 2.469, 24.486], [3.829, 0.762, 18.729], [8.832, 4.217, 24.122], [6.17, 2.468, 23.023], [7.811, 4.188, 20.423], [9.979, 5.968, 24.544], [7.814, 7.717, 20.413], [0.017, 1.964, 16.989], [5.052, 4.217, 22.73], [2.328, 0.716, 22.531], [2.126, 1.921, 14.999], [0.917, 5.969, 23.019], [2.286, 9.472, 24.491], [3.58, 4.216, 24.119], [7.537, 2.471, 24.501], [7.58, 4.214, 22.538], [9.144, 4.136, 18.787], [2.581, 4.237, 20.403], [10.381, 5.96, 19.086], [7.58, 0.723, 22.538], [1.186, 2.515, 20.864], [7.579, 7.718, 22.537], [4.727, 9.467, 24.542], [3.58, 0.716, 24.116], [8.948, 5.944, 20.554], [6.166, 5.967, 23.02], [6.511, 4.214, 18.864], [3.581, 7.716, 24.12], [7.537, 9.471, 24.491], [6.442, 9.47, 20.842], [2.33, 4.22, 22.532], [1.198, 9.406, 20.886], [8.831, 7.717, 24.121], [9.98, 2.467, 24.542], [10.301, 0.717, 22.727], [5.936, 8.007, 14.226], [1.199, 7.73, 18.855], [4.728, 2.465, 24.545], [5.31, 5.802, 16.974], [3.727, 2.468, 20.594], [2.639, 0.73, 20.473], [7.537, 5.969, 24.493], [0.094, 9.821, 17.067], [1.19, 4.196, 18.891], [2.329, 7.718, 22.536], [0.917, 9.468, 23.017], [8.832, 0.718, 24.121], [5.271, 9.587, 17.035], [9.202, 7.791, 18.85], [6.117, 0.754, 15.67], [6.415, 0.735, 18.922], [10.255, 7.65, 15.801], [8.979, 2.396, 20.586], [10.354, 3.192, 14.528], [2.318, 0.558, 16.921], [4.613, 1.869, 13.859], [3.936, 7.694, 18.693], [5.592, 2.351, 11.851], [4.395, 7.744, 15.806], [9.947, 5.922, 17.084], [7.738, 4.993, 16.722], [3.72, 5.984, 20.598], [3.596, 5.747, 14.466], [0.865, 5.348, 14.406], [3.733, 4.184, 16.331], [3.629, 10.335, 15.076]]}, "structure_after_r2SCAN": {"cell_angstrom": [10.5, 10.5, 30.0], "elements": "Si O O O O O O O O O Si O Si O O Si Si Si O O O O Si O O O O O Si O O Si O O O Si Si O O O O O O O O Si O Si O O Si Si Si O Si Si Si Si O O Si O O Si O O O Si O O Si O O O Hf Hf Hf O O Hf Hf O O O O Hf O O O Hf O O Hf O O O Hf O O Hf Hf Hf O Hf O O O O Hf O Hf O O O Hf Hf O O O O Hf O Hf O Hf O O O O Hf O O O O O O O Hf O O O O Hf Hf O O Pm O Pm O Pm Pm O O Pb Pm O Pm O O O Pb O", "tags": "1011111110001011000010010010010011111100010010001011111110001100110001112112111111112222111212121212212112212222211121222121221212221121112112221111111111111111111", "positions_angstrom": [[7.256, 5.317, 11.171], [1.604, 3.578, 8.865], [8.876, 1.651, 9.961], [10.074, 3.814, 10.398], [7.099, 6.045, 12.584], [8.14, 9.704, 10.1], [7.005, 0.69, 12.156], [5.737, 4.947, 10.641], [5.655, 9.44, 10.818], [5.848, 6.997, 9.228], [1.526, 3.075, 7.332], [8.261, 9.441, 5.601], [9.082, 2.768, 11.135], [1.726, 1.472, 7.266], [7.662, 8.595, 12.438], [1.886, 6.299, 14.014], [8.939, 3.014, 6.247], [4.393, 4.19, 7.274], [9.164, 0.213, 7.724], [5.529, 4.785, 6.215], [3.766, 0.882, 10.585], [5.599, 0.946, 6.429], [9.341, 0.075, 6.106], [8.014, 0.214, 15.664], [7.541, 5.536, 7.785], [2.897, 3.779, 6.668], [5.01, 2.179, 16.677], [0.413, 10.182, 5.844], [8.28, 0.438, 9.044], [1.833, 7.126, 12.587], [4.138, 5.215, 8.507], [7.196, 8.347, 6.233], [1.657, 5.111, 11.003], [8.079, 7.088, 14.725], [1.168, -0.008, 10.386], [9.173, 0.329, 16.699], [1.648, 9.102, 9.657], [8.067, 3.443, 15.088], [1.435, 9.415, 8.084], [3.192, 10.084, 6.196], [8.231, 4.339, 5.543], [9.666, 2.344, 12.547], [5.116, 2.912, 7.97], [6.744, 0.899, 8.759], [8.074, 6.31, 10.121], [7.1, 5.345, 6.225], [7.702, 2.66, 7.27], [7.386, 6.855, 8.729], [3.17, 8.952, 10.173], [7.171, 6.848, 5.545], [1.155, 3.749, 10.378], [4.784, 5.937, 9.787], [2.205, 0.953, 11.194], [7.778, 3.775, 11.333], [4.397, 9.955, 10.011], [7.102, 7.439, 13.479], [7.155, 9.761, 11.442], [1.708, 10.411, 6.828], [7.702, 8.119, 7.762], [9.097, 1.572, 5.455], [3.024, 0.916, 14.039], [1.808, 7.507, 15.154], [4.488, 10.1, 8.425], [6.295, 1.896, 7.568], [1.14, 7.622, 10.098], [2.306, 0.399, 12.686], [5.653, 8.899, 6.251], [4.717, 10.113, 6.816], [10.487, 3.394, 6.758], [1.815, 2.509, 11.196], [2.071, 6.655, 11.077], [3.645, 6.577, 10.687], [4.411, 5.63, 24.2], [0.878, 5.642, 20.477], [4.846, 5.666, 18.786], [5.85, 9.134, 22.674], [10.103, 2.218, 18.867], [3.616, 3.912, 18.456], [6.136, 7.35, 18.633], [7.42, 0.385, 20.087], [2.262, 7.375, 20.001], [3.377, 9.148, 20.19], [8.771, 0.339, 18.314], [6.11, 5.598, 20.516], [1.969, 5.632, 24.149], [0.6, 2.133, 22.669], [9.662, 9.132, 24.2], [4.735, 0.383, 22.383], [0.809, 0.377, 18.726], [4.856, 2.154, 18.715], [8.634, 9.197, 20.316], [9.984, 7.383, 22.386], [4.897, 9.086, 18.735], [4.736, 7.382, 22.387], [6.115, 2.164, 20.495], [9.985, 3.883, 22.384], [10.09, 9.046, 18.944], [1.969, 2.133, 24.142], [3.434, 0.433, 18.302], [8.516, 3.881, 23.778], [5.853, 2.132, 22.679], [7.474, 3.857, 20.098], [9.662, 5.632, 24.2], [7.502, 7.382, 20.083], [-0.322, 1.646, 16.64], [4.735, 3.881, 22.386], [2.011, 0.38, 22.187], [1.912, 1.771, 14.891], [0.601, 5.633, 22.674], [1.97, 9.136, 24.147], [3.263, 3.88, 23.775], [7.22, 2.135, 24.156], [7.263, 3.878, 22.193], [8.796, 3.806, 18.475], [2.259, 3.904, 20.056], [10.064, 5.608, 18.788], [7.263, 0.388, 22.194], [0.861, 2.178, 20.522], [7.262, 7.382, 22.192], [4.41, 9.132, 24.198], [3.263, 0.381, 23.772], [8.626, 5.613, 20.24], [5.85, 5.631, 22.676], [6.186, 3.924, 18.531], [3.264, 7.381, 23.776], [7.22, 9.136, 24.147], [6.124, 9.14, 20.507], [2.013, 3.884, 22.188], [0.863, 9.057, 20.532], [8.515, 7.382, 23.776], [9.664, 2.131, 24.198], [9.984, 0.382, 22.382], [5.675, 7.923, 14.01], [0.857, 7.401, 18.486], [4.411, 2.13, 24.201], [5.093, 5.564, 16.649], [3.396, 2.126, 20.234], [2.3, 0.402, 20.108], [7.22, 5.633, 24.149], [-0.281, 9.512, 16.699], [0.855, 3.849, 18.563], [2.013, 7.382, 22.192], [0.6, 9.132, 22.672], [8.516, 0.382, 23.777], [5.13, 9.174, 16.764], [8.873, 7.439, 18.496], [5.77, 0.41, 15.513], [6.053, 0.412, 18.611], [10.063, 7.301, 15.685], [8.653, 2.054, 20.271], [10.144, 3.198, 14.55], [1.84, 0.233, 16.615], [4.447, 1.657, 13.794], [3.609, 7.373, 18.345], [5.55, 2.315, 11.886], [4.19, 7.471, 15.587], [9.677, 5.492, 16.791], [7.451, 4.784, 16.551], [3.39, 5.663, 20.258], [3.32, 5.615, 14.24], [0.562, 5.385, 14.245], [3.556, 3.895, 15.972], [3.384, 10.153, 15.004]]}, "notes_on_the_results": {"known_limit": "Where our DFT code holds a lanthanide's 4f shell in the core, it uses pslibrary's PAW files with an added f projector. That projector was set by agreement with VASP, so a repeat in VASP isn't wholly independent. "}, "run_times": ["melt and quench of 2 cells with the learned potential PET-MAD, 64 runs (163 atoms): 2,333 to 4,987 s each on 4 vCPUs (AMD EPYC, Intel Xeon).", "r²SCAN relaxation in our DFT code, 128 runs (163 atoms): 156 to 1,598 s each on 16 vCPUs (AMD EPYC, Intel Xeon).", "HSE06 single point in our DFT code, 4 runs (163 atoms): 1,265 to 1,348 s each on 16 vCPUs (AMD EPYC, Intel Xeon)."]}